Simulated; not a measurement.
{"formula": "YbRu", "space_group": "Pm-3m", "property": "Mössbauer parameters", "of": {"nucleus": "99Ru"}, "method": {"name": "r²SCAN", "program": "dft", "known_error": "In our tests its isomer shifts missed 11 measured ones by 0.06 mm/s on average, of a range of 1.9."}, "notes": ["The parameters are for atoms at rest. Velocities are for the γ ray of 89.4 keV.", "The hyperfine field rests on the calculated magnetic order, leaves out its orbital and dipolar parts, which can be as large, and isn't given as a value. In our tests on two oxides, with parallel spins, it was 0.9 and 2.9 times the measured one.", "The isomer shift is against Ru metal, from the density at the nucleus by a straight line that is fitted to the measured shifts of 11 sites. Four of those are complex ions, which we calculated in salts of our own choice.", "The values leave out spin–orbit coupling.", "The remaining notes are on the crystal's structure and ground state.", "r²SCAN binds trivalent Yb too weakly, by about 0.6 eV for each Yb atom beyond its usual error, and divalent YbCl₂ by 0.4, in our tests against measurement. It also puts Yb's filled 4f levels too high, which narrows the gap of a compound of divalent Yb or closes it.", "r²SCAN can give a metal moments that are too large, or that the real one lacks, and can choose the wrong order."], "structure": {"cell": {"a": 3.331}, "sites": [["Yb", "1a", 0, 0, 0], ["Ru", "1b", 0.5, 0.5, 0.5]], "relaxed_in": "r²SCAN", "starting_structure": "a calculated one from the Materials Project"}, "values": {"sites": {"Ru": {"isomer_shift_mm_per_s": -0.21, "quadrupole_coupling_mm_per_s": 0, "contact_hyperfine_field_T": null}}}, "ground_state": {"method": "r²SCAN", "program": "dft", "energy_above_hull_meV_per_atom": 140, "magnetic_order": "antiferromagnetic"}, "notes_on_the_results": {"notes": ["At Ru the calculation gives a contact hyperfine field of zero.", "By Löwdin's projections, Ru's d orbitals hold 7.50 electrons. These counts move charge from anions to cations, so they compare only between sites with like neighbours, and to about 0.03 electron."]}, "run_times": {"this_property": ["r²SCAN single point with electric field gradients (4 atoms, 24×24×24 k-mesh, spin-polarised): 80 s on 16 vCPUs (AMD EPYC).", "r²SCAN single point with electric field gradients (4 atoms, 17×17×17 k-mesh, spin-polarised): 93 s on 4 vCPUs (AMD EPYC).", "r²SCAN single point (4 atoms, 14×14×14 k-mesh, spin-polarised): 1.9 min on 4 vCPUs (AMD EPYC).", "Together these used 35 vCPU-minutes."]}}